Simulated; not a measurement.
{"formula": "Fr2PtCl6", "space_group": "Fm-3m", "property": "band gap", "method": {"name": "HSE06, without phonons or spin–orbit coupling, but for the values that name the coupling", "program": "dft", "known_error": "We have no test on such crystals, and in our tests on nine compounds of Pd, Pt or Ir without moments, none an oxide, fluoride or chloride, HSE06 missed the measured gap by 0.3 eV on average, either way."}, "notes": ["If this gap lies between the filled and the empty d levels of Pt, excitations within that shell can absorb light far below it.", "The change that spin–orbit coupling makes to the gap is from HSE06 made self-consistent with it.", "The remaining notes are on the crystal's structure and ground state.", "Nearly all the compounds of Fr from which the hull is built are copies of like elements' compounds, so a missing competing phase is likelier than usual."], "structure": {"cell": {"a": 10.314}, "sites": [["Fr", "8c", 0.25, 0.25, 0.25], ["Pt", "4a", 0, 0, 0], ["Cl", "24e", 0.2268, 0, 0]], "relaxed_in": "r²SCAN+rVV10", "starting_structure": "a guess, made by putting other elements into another crystal's structure, with its cell estimated from like compounds, by learned potentials and a fit to DFT's volumes"}, "values": {"band_gap_eV": 3.38, "gap_type": "direct", "valence_top_at": "X", "conduction_bottom_at": "X", "least_direct_gap_eV": 3.38, "band_gap_with_spin_orbit_eV": 3.2, "least_direct_gap_with_spin_orbit_eV": 3.2}, "ground_state": {"method": "r²SCAN+rVV10", "program": "dft", "energy_above_hull_meV_per_atom": 0, "band_gap_eV": 2.24, "band_gap_with_spin_orbit_eV": 2.06, "magnetic_order": "none"}, "run_times": {"this_property": ["HSE06 single point, 2 runs (9 atoms): 4 s (16 k-points) and 7 s (4×4×4 k-mesh) on 16 vCPUs (AMD EPYC).", "HSE06+SOC single point (9 atoms, 16 k-points): 96 s on 32 vCPUs (Intel Xeon).", "Together these used 54 vCPU-minutes."]}}